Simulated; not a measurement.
{"material": "amorphous SiO₂/largely crystalline HfO₂ with an oxide layer of 75% Y and 25% W", "family": "dipole layers between amorphous silica and largely crystalline hafnia", "design": {"dopant": "Y", "codopant": "W", "share": 25}, "added_cations_1e14_per_cm2": {"W": 1.81, "Y": 5.44}, "method": "Learned potentials made this structure. NEP89 quenched the two films, and PET-MAD relaxed them, and then, with every mass set to 25 u, melted the middle of the stack at 5000 K, held it at 3200 K for 4.5 ps, cooled it to 1400 K in 9 ps and then to 100 K, and relaxed it. r²SCAN at 500 eV (PAW, Γ point, dipole correction) then relaxed it for up to 12 steps, towards 0.12 eV/Å. Atoms tagged 0 stayed where the potentials put them, and those tagged 2 moved as one body. The undoped stacks' and crystalline oxides' values were calculated beforehand in the DFT code, with the same PAW files. A threshold shift is the vacuum step of a blank, which is the same stack with a layer of HfO₂, less this stack's.", "check_against_measurements": "This method missed its check: for six elements, differences between mean shifts were 0.32 V off, where 0.25 was allowed and predicting no change gives 0.44. That supports a large change's direction, and not its size. The other quantities are unchecked. No measured shift was compared for W. Measured with Y alone, in other stacks: −0.14 V for 0.1 nm of its oxide, and −0.22 V for 0.7 nm (Zheng et al., IEEE Transactions on Electron Devices, 2022).", "limits": "There is no silicon channel, gate metal or fixed charge, and the layer was put at the interface by hand. The potentials have no explicit long-range electrostatics. PET-MAD's energies favour large dipoles more than r²SCAN's do, so it probably exaggerates differences between layers. The slab's free faces can set its gap. The melt's height is fixed by an assumed volume for each oxide, which the added thickness mostly repeats.", "note": "This is one small glass. Its step scatters from glass to glass by 0.6 to 1.2 V, depending on the layer, so only the mean of many is a prediction. A state's shares are as the DFT code divides it among the atoms, and another division would give other shares.", "zero_of_the_shifts": "The blank only adds HfO₂ to HfO₂, which should shift nothing, yet its vacuum step lies 0.26 ± 0.05 V from that of the stack with no layer, for an unknown cause. So the zero of these shifts is unsure by about that much, and those from the blank were mostly more negative than the measured ones.", "threshold_shift_of_all_cells_V": {"mean": -0.401, "standard_error": 0.072, "cells": 128, "mean_from_the_stack_with_no_layer": -0.137}, "r2SCAN": {"vacuum_step_hafnia_less_silica_eV": 0.734, "slab_gap_eV": 2.939, "highest_filled_state_shares": {"Si": 0.0, "O": 0.95, "Hf": 0.04, "Y": 0.0, "W": 0.0}, "lowest_empty_state_shares": {"Si": 0.02, "O": 0.38, "Hf": 0.03, "Y": 0.01, "W": 0.56}, "threshold_shift_V": -1.13, "largest_force_left_eV_per_angstrom": 0.104, "dopants": {"W": {"effective_coordination_number": 4.49, "oxygen_bond_angstrom": 1.833, "share_of_its_oxygens_on_Si": 0.3, "share_of_its_oxygens_on_Hf": 0.4}, "Y": {"effective_coordination_number": 5.24, "oxygen_bond_angstrom": 2.266, "share_of_its_oxygens_on_Si": 0.4, "share_of_its_oxygens_on_Hf": 0.6}}, "Si_O_Si_bridges": 41, "oxygens_on_one_Si": 14, "O_O_bonds": 0}, "structure_from_the_learned_potentials": {"cell_angstrom": [10.5, 10.5, 31.0], "elements": "Si O O Si Si Si Si O O Si Si O Si O O O O O O Si O O Si O O O O Si O Si O Si O O O O O O Si O O O Si O Si O Si Si O Si O Si Si O O Si O O O O O O O Si O Si O O O O O O O O O O Hf O O O O O O Hf Hf O Hf Hf Hf Hf O Hf O O Hf Hf Hf O O O O O O Hf Hf O O O O O O O Hf O O Hf O O O O O Hf O Hf O O O O O O O Hf O Hf O Hf Hf O O O Hf O Hf Hf O O O O O O O Y O Y Y Y O Y O O Y W O W O O O", "tags": "11100111110010101000110110011010100010101011100001110010100110110111010111121121121111111211121121112122112111212211122121112212122112112111221111111111111111111111111", "positions_angstrom": [[4.418, 7.505, 16.207], [4.172, 4.307, 10.948], [2.992, 8.094, 12.53], [3.596, 3.694, 6.882], [5.059, 10.08, 8.702], [8.804, 3.351, 12.016], [3.204, 4.639, 12.191], [2.402, 0.051, 11.912], [9.218, 9.631, 15.375], [1.773, 9.14, 12.474], [6.963, 6.134, 8.47], [6.933, 4.547, 8.76], [9.65, 9.41, 11.31], [4.485, 0.013, 5.492], [7.839, 4.032, 10.912], [4.47, 0.942, 8.006], [4.938, 0.651, 12.279], [0.477, 1.61, 8.149], [4.698, 9.013, 7.555], [1.615, 8.083, 7.341], [5.41, 4.21, 17.226], [10.33, 5.796, 9.646], [4.222, 6.594, 6.835], [10.485, 1.398, 14.484], [10.302, 3.73, 11.499], [10.227, 4.294, 7.492], [6.672, 10.283, 8.869], [4.362, 7.392, 13.064], [6.229, 9.978, 15.943], [5.058, 1.201, 6.489], [8.381, 1.819, 11.878], [3.952, 9.093, 6.091], [9.883, 10.32, 9.991], [4.401, 7.62, 5.555], [2.312, 8.982, 6.132], [0.42, 6.954, 7.269], [4.065, 5.773, 13.065], [8.428, 6.353, 7.767], [4.298, 3.11, 9.875], [5.656, 6.439, 7.578], [0.534, 8.575, 11.565], [4.059, 3.789, 8.43], [3.811, 0.506, 11.169], [3.381, 1.859, 10.374], [7.2, 3.27, 9.653], [4.502, 2.638, 6.038], [7.608, 0.792, 7.97], [0.862, 3.185, 7.966], [8.03, 2.126, 8.841], [7.091, 7.388, 11.386], [9.385, 10.123, 12.775], [0.678, 4.688, 10.538], [9.959, 5.845, 8.008], [2.048, 3.235, 6.866], [8.124, 8.705, 11.278], [10.395, 0.1, 8.403], [6.825, 6.964, 9.866], [1.39, 3.783, 9.393], [3.802, 5.15, 6.234], [4.295, 9.854, 10.097], [4.591, 7.778, 14.588], [8.996, 0.065, 7.541], [3.086, 3.44, 13.267], [6.071, 1.038, 15.564], [0.916, 9.347, 8.142], [10.142, 10.333, 14.262], [5.809, 2.525, 10.008], [5.672, 7.812, 12.132], [6.688, 1.162, 6.654], [1.838, 5.262, 11.545], [2.917, 7.122, 7.75], [8.577, 3.991, 13.494], [1.454, 0.911, 21.326], [0.059, 6.928, 18.803], [2.663, 9.942, 18.93], [6.849, 0.323, 25.508], [8.341, 4.174, 20.204], [5.059, 0.879, 19.272], [8.778, 6.099, 23.868], [1.47, 3.813, 20.949], [6.581, 3.287, 20.691], [10.043, 4.059, 23.127], [3.885, 3.02, 18.814], [9.725, 0.912, 19.148], [1.405, 5.824, 20.017], [5.009, 8.392, 19.766], [3.067, 1.343, 19.898], [5.514, 6.795, 20.873], [0.37, 2.454, 22.091], [5.376, 5.9, 24.377], [9.306, 7.616, 21.786], [5.668, 2.395, 22.589], [7.693, 1.178, 19.171], [3.689, 9.491, 24.336], [3.092, 8.54, 20.352], [10.421, 6.001, 22.664], [7.715, 7.678, 23.162], [3.663, 10.266, 21.402], [7.512, 7.565, 14.537], [5.489, 5.838, 19.066], [6.761, 4.901, 25.352], [1.597, 4.716, 18.193], [0.481, 7.6, 23.632], [5.609, 9.942, 24.317], [3.789, 5.028, 18.424], [9.48, 9.812, 20.561], [7.522, 2.766, 23.418], [6.387, 6.066, 22.607], [7.858, 3.92, 18.313], [3.957, 7.541, 22.078], [2.1, 2.562, 23.253], [1.372, 7.677, 21.101], [2.853, 0.634, 23.08], [6.174, 7.97, 24.488], [7.26, 4.971, 15.425], [6.955, 5.68, 17.651], [3.562, 5.225, 20.572], [6.494, 0.355, 22.7], [4.734, 4.186, 23.354], [7.768, 6.195, 19.643], [3.622, 6.631, 24.88], [3.01, 4.134, 22.246], [6.921, 8.237, 21.384], [9.069, 7.815, 19.718], [8.657, 9.357, 23.779], [10.001, 0.891, 23.223], [2.793, 6.948, 18.96], [9.013, 2.486, 25.457], [9.953, 5.375, 20.758], [1.949, 5.725, 22.845], [4.569, 1.377, 23.904], [7.695, 8.679, 16.431], [6.7, 1.971, 16.744], [8.291, 1.015, 24.338], [3.731, 6.003, 16.384], [10.298, 9.399, 22.51], [8.415, 4.142, 24.553], [9.552, 2.548, 20.482], [3.987, 2.372, 21.462], [0.217, 9.764, 18.127], [2.572, 7.758, 23.636], [1.567, 9.689, 23.384], [6.056, 2.491, 18.648], [1.064, 2.923, 17.272], [4.629, 1.657, 15.111], [9.876, 6.25, 14.502], [7.186, 1.333, 14.382], [1.292, 1.779, 18.898], [1.913, 0.453, 16.287], [7.795, 6.259, 12.311], [1.177, 8.094, 16.305], [4.356, 4.042, 15.27], [3.592, 8.729, 16.824], [2.448, 1.517, 14.363], [0.188, 6.186, 16.753], [7.071, 0.37, 12.506], [8.547, 6.81, 16.962], [8.691, 2.7, 15.637], [9.791, 1.783, 17.307], [10.256, 4.102, 16.263], [6.528, 10.024, 20.143], [8.198, 5.959, 14.154], [5.961, 7.367, 16.773], [1.802, 9.47, 17.264], [1.152, 9.651, 13.902], [2.511, 3.11, 15.887], [7.852, 8.92, 18.473]]}, "structure_after_r2SCAN": {"cell_angstrom": [10.5, 10.5, 31.0], "elements": "Si O O Si Si Si Si O O Si Si O Si O O O O O O Si O O Si O O O O Si O Si O Si O O O O O O Si O O O Si O Si O Si Si O Si O Si Si O O Si O O O O O O O Si O Si O O O O O O O O O O Hf O O O O O O Hf Hf O Hf Hf Hf Hf O Hf O O Hf Hf Hf O O O O O O Hf Hf O O O O O O O Hf O O Hf O O O O O Hf O Hf O O O O O O O Hf O Hf O Hf Hf O O O Hf O Hf Hf O O O O O O O Y O Y Y Y O Y O O Y W O W O O O", "tags": "11100111110010101000110110011010100010101011100001110010100110110111010111121121121111111211121121112122112111212211122121112212122112112111221111111111111111111111111", "positions_angstrom": [[4.481, 7.853, 16.046], [4.265, 4.465, 10.871], [3.036, 8.212, 12.375], [3.596, 3.694, 6.882], [5.059, 10.08, 8.702], [8.907, 3.45, 12.072], [3.278, 4.832, 12.086], [2.507, 0.198, 11.96], [9.267, 9.975, 15.292], [1.828, 9.27, 12.417], [6.963, 6.134, 8.47], [6.933, 4.547, 8.76], [9.681, 9.51, 11.276], [4.485, 0.013, 5.492], [7.987, 4.055, 10.873], [4.47, 0.942, 8.006], [5.102, 0.671, 12.242], [0.477, 1.61, 8.149], [4.698, 9.013, 7.555], [1.615, 8.083, 7.341], [5.492, 4.538, 17.037], [10.342, 5.82, 9.629], [4.222, 6.594, 6.835], [10.656, 1.585, 14.265], [10.416, 3.808, 11.545], [10.227, 4.294, 7.492], [6.672, 10.283, 8.869], [4.419, 7.578, 12.934], [6.398, 10.374, 15.315], [5.058, 1.201, 6.489], [8.464, 1.924, 12.063], [3.952, 9.093, 6.091], [9.907, 10.437, 9.973], [4.401, 7.62, 5.555], [2.312, 8.982, 6.132], [0.42, 6.954, 7.269], [4.126, 5.954, 12.988], [8.428, 6.353, 7.767], [4.368, 3.186, 9.892], [5.656, 6.439, 7.578], [0.605, 8.727, 11.48], [4.059, 3.789, 8.43], [3.922, 0.58, 11.188], [3.466, 1.952, 10.432], [7.262, 3.291, 9.673], [4.502, 2.638, 6.038], [7.608, 0.792, 7.97], [0.862, 3.185, 7.966], [8.03, 2.126, 8.841], [7.155, 7.51, 11.304], [9.425, 10.197, 12.739], [0.724, 4.744, 10.519], [9.959, 5.845, 8.008], [2.048, 3.235, 6.866], [8.216, 8.763, 11.163], [10.395, 0.1, 8.403], [6.84, 7.017, 9.814], [1.39, 3.783, 9.393], [3.802, 5.15, 6.234], [4.274, 9.904, 10.088], [4.64, 8.072, 14.423], [8.996, 0.065, 7.541], [3.141, 3.641, 13.148], [6.048, 1.466, 15.448], [0.916, 9.347, 8.142], [10.259, 10.532, 14.157], [5.862, 2.587, 10.051], [5.731, 7.933, 12.01], [6.688, 1.162, 6.654], [1.911, 5.42, 11.42], [2.917, 7.122, 7.75], [8.721, 4.261, 13.476], [1.659, 1.273, 21.181], [0.102, 7.338, 18.739], [2.754, 10.304, 18.816], [7.029, 0.684, 25.329], [8.479, 4.519, 20.024], [5.095, 1.238, 19.056], [8.958, 6.46, 23.688], [1.655, 4.155, 20.765], [6.694, 3.729, 20.541], [10.223, 4.42, 22.947], [3.954, 3.419, 18.673], [9.744, 1.255, 18.999], [1.512, 6.231, 19.872], [5.16, 8.725, 19.595], [3.149, 1.736, 19.731], [5.711, 7.127, 20.666], [0.534, 2.819, 21.928], [5.556, 6.26, 24.198], [9.494, 7.957, 21.606], [5.821, 2.813, 22.45], [7.729, 1.566, 19.182], [3.869, 9.852, 24.156], [3.264, 8.9, 20.206], [10.594, 6.359, 22.501], [7.895, 8.039, 22.982], [3.904, 10.628, 21.218], [7.637, 7.853, 14.351], [5.573, 6.239, 18.827], [6.941, 5.262, 25.172], [1.678, 5.11, 18.059], [0.661, 7.961, 23.452], [5.789, 10.303, 24.138], [3.869, 5.414, 18.256], [9.653, 10.173, 20.408], [7.702, 3.127, 23.239], [6.566, 6.437, 22.418], [7.954, 4.261, 18.116], [4.163, 7.906, 21.908], [2.28, 2.924, 23.073], [1.568, 8.045, 20.991], [3.033, 0.995, 22.901], [6.354, 8.331, 24.308], [7.443, 5.319, 15.387], [7.05, 6.033, 17.479], [3.716, 5.634, 20.39], [6.674, 0.716, 22.521], [4.914, 4.547, 23.175], [7.846, 6.532, 19.498], [3.802, 6.992, 24.7], [3.175, 4.5, 22.057], [7.16, 8.581, 21.134], [9.067, 8.256, 19.582], [8.837, 9.718, 23.6], [10.181, 1.252, 23.044], [2.864, 7.352, 18.778], [9.193, 2.848, 25.278], [10.094, 5.665, 20.604], [2.129, 6.086, 22.666], [4.749, 1.738, 23.725], [7.732, 9.046, 16.302], [6.714, 2.127, 16.764], [8.471, 1.376, 24.159], [3.8, 6.356, 16.241], [10.486, 9.746, 22.345], [8.595, 4.503, 24.373], [9.697, 2.898, 20.312], [4.169, 2.733, 21.284], [0.296, 10.14, 17.963], [2.752, 8.119, 23.456], [1.747, 10.05, 23.204], [6.088, 2.866, 18.557], [1.08, 3.315, 17.161], [4.561, 2.001, 15.125], [10.025, 6.594, 14.381], [7.046, 2.128, 14.317], [1.362, 2.134, 18.739], [2.013, 0.754, 16.154], [7.871, 6.381, 12.211], [1.299, 8.42, 16.204], [4.313, 4.335, 15.129], [3.718, 9.105, 16.672], [2.413, 1.8, 14.233], [0.26, 6.588, 16.684], [7.158, 0.518, 12.921], [8.616, 7.255, 16.857], [8.594, 3.193, 15.705], [9.82, 2.139, 17.17], [10.25, 4.518, 16.247], [6.487, 10.462, 20.159], [8.352, 6.243, 14.048], [6.043, 7.742, 16.576], [1.896, 9.806, 17.168], [1.192, 9.722, 13.845], [2.446, 3.476, 15.725], [7.907, 9.416, 18.288]]}, "run_times": ["melt and quench of 2 cells with the learned potential PET-MAD, 64 runs (167 atoms): 2,083 to 6,681 s each on 4 vCPUs (AMD EPYC, Intel Xeon).", "r²SCAN relaxation, 128 runs (167 atoms): 107 to 625 s each on 16 vCPUs (AMD EPYC, Intel Xeon).", "HSE06 single point, 4 runs (167 atoms): 434 to 575 s each on 16 vCPUs (AMD EPYC)."]}